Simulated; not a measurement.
{"formula": "CuV2O6", "space_group": "P-1", "property": "infrared spectrum", "method": {"name": "PBEsol+U (U = 7 eV on Cu and 2.4 eV on V), from the harmonic vibrations at Γ and the Born charges", "program": "dft", "known_error": "In our tests of r²SCAN on 200 measured infrared and Raman lines of 41 crystals, half of the frequencies were within 1.6% and nine in ten within 7%, soft ones worst, but no intensity was compared with a measurement; none of those tests was in PBEsol+U."}, "notes": ["By symmetry, the optical modes are 12Ag, seen in Raman spectra alone; and 12Au, seen in infrared spectra alone.", "The lines are at their harmonic, transverse frequencies. Stability away from Γ wasn't calculated. Only some are described one by one, mostly the strongest. Intensities are areas, averaged over directions and for a mole of the formula as it's written. A relative one has the largest as 100, and is null where symmetry forbids the line. Only the main shares of the kinetic energy are given. A line with no motion named may still stretch bonds.", "The remaining notes are on the crystal's structure and ground state.", "r²SCAN can choose the wrong magnetic order, or give one to a crystal that really has none."], "caution": "The crystal's structure or ground state is in some doubt; see the notes after the results.", "structure": {"cell": {"a": 3.592, "b": 4.904, "c": 6.681, "alpha": 77.6, "beta": 86.51, "gamma": 73.87}, "sites": [["Cu", "1a", 0, 0, 0], ["V", "2i", 0.2122, 0.548, 0.681], ["O", "2i", 0.081, 0.8651, 0.752], ["O", "2i", 0.2856, 0.2825, 0.8877], ["O", "2i", 0.2733, 0.4688, 0.3986]], "relaxed_in": "r²SCAN", "starting_structure": "a calculated one from the Materials Project"}, "values": {"infrared_active_lines": 12, "strongest_line_cm-1": 511, "its_intensity_km_per_mol": 3399, "total_intensity_km_per_mol": 10220, "highest_polar_longitudinal_frequency_cm-1": 1001, "lines": [{"frequency_cm-1": 100, "symmetry": "Ag", "relative_intensity": null, "raman_active": true, "kinetic_energy": "O 66%, V 34%"}, {"frequency_cm-1": 203, "symmetry": "Au", "relative_intensity": 8, "raman_active": false, "kinetic_energy": "O 51%, Cu 33%, V 17%"}, {"frequency_cm-1": 278, "symmetry": "Au", "relative_intensity": 12, "raman_active": false, "kinetic_energy": "O 78%"}, {"frequency_cm-1": 357, "symmetry": "Au", "relative_intensity": 5, "raman_active": false, "kinetic_energy": "O 72%, Cu 18%"}, {"frequency_cm-1": 368, "symmetry": "Au", "relative_intensity": 16, "raman_active": false, "kinetic_energy": "O 77%, Cu 18%"}, {"frequency_cm-1": 511, "symmetry": "Au", "relative_intensity": 100, "raman_active": false, "kinetic_energy": "O 86%", "motion": "stretches V–O"}, {"frequency_cm-1": 577, "symmetry": "Au", "relative_intensity": 26, "raman_active": false, "kinetic_energy": "O 67%, V 31%"}, {"frequency_cm-1": 844, "symmetry": "Au", "relative_intensity": 70, "raman_active": false, "kinetic_energy": "O 73%, V 26%", "motion": "stretches V–O"}, {"frequency_cm-1": 899, "symmetry": "Au", "relative_intensity": 55, "raman_active": false, "kinetic_energy": "O 83%, V 17%", "motion": "stretches V–O"}, {"frequency_cm-1": 968, "symmetry": "Ag", "relative_intensity": null, "raman_active": true, "kinetic_energy": "O 83%, V 17%", "motion": "stretches V–O"}], "all_absorbing_lines_cm-1": [101, 170, 203, 257, 278, 357, 368, 436, 511, 577, 844, 899], "their_relative_intensities": [2, 2, 8, 2, 12, 5, 16, 4, 100, 26, 70, 55]}, "ground_state": {"method": "r²SCAN", "program": "dft", "energy_above_hull_meV_per_atom": 0, "magnetic_order": "ferromagnetic", "kind_of_order_is_decided_in_this_method": false}, "notes_on_the_results": {"notes": ["Perturbation theory here doesn't take r²SCAN with spin, so the crystal was relaxed again in PBEsol+U, with a U of 7 eV on Cu and 2.4 eV on V. These results are for that crystal, and the structure that is given is the one from which it began. The new cell is 2.7% larger, and its gap on the k-mesh is 1.76 eV.", "The Born charges, as means over directions and each element's atoms, are 2.56 for Cu, 4.73 for V and −2.00 for O.", "The remaining notes are on the crystal's structure and ground state.", "The magnetic order is undecided, since the lowest states are too close to rank with confidence.", "The gap depends on the order: in r²SCAN and on the same k-points, another state, with opposed spins and no net moment, has a gap that is 0.07 eV wider.", "Without a U, the gap in r²SCAN of a compound with moments on an open d shell can be several times too narrow."]}, "run_times": {"this_property": ["PBEsol+U single point, 4 runs (9 atoms, spin-polarised): from 10 s (105 k-points) to 20 s (60 k-points, light settings) on 4 vCPUs, summing to 55 s.", "PBEsol+U single point (9 atoms, 378 k-points, spin-polarised): 26 s on 16 vCPUs (Intel Xeon).", "PBEsol+U search for the lowest filling of the orbitals, 2 runs (9 atoms, 24 k-points, spin-polarised, light settings): 10 to 25 s each on 4 vCPUs (Intel Xeon).", "PBEsol+U relaxation (9 atoms, 105 k-points, spin-polarised, 11 steps): 82 s on 16 vCPUs (Intel Xeon).", "PBEsol+U single point with band energies, 3 runs (9 atoms, 378 k-points, spin-polarised): from 30 s (bands at 30 k-points) to 35 s (bands at 67 k-points) on 16 vCPUs (AMD EPYC), summing to 1.7 min.", "PBEsol+U DFPT Γ-point phonons, permittivity and Born charges with their ground state (9 atoms, 140 k-points, 336-point k-mesh for the field's response in a reduced basis, spin-polarised): 3.5 min on 16 vCPUs (AMD EPYC).", "Together these used 1.9 vCPU-hours."]}}